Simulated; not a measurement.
{"formula": "TlEuI3", "space_group": "Cmcm", "property": "Bader charges", "method": {"name": "r²SCAN+rVV10, with Bader's analysis of the density", "program": "our DFT code", "known_error": "In our tests on over 100 crystals, our DFT code's and VASP's mean charges of an element differed by 0.01 e in the median, and by about 0.3 e at most, in perchlorates, where our DFT code's match a calculation with all the electrons."}, "notes": ["A Bader charge is not an oxidation state: in a salt it's usually smaller, and in an alloy it also counts how the atoms share the space.", "Our own script averages the atoms' charges, and gives any maximum of the density on a bond between two like atoms of a non-metal or metalloid to those atoms.", "The values leave out spin–orbit coupling.", "The remaining notes are on the crystal's structure and ground state.", "r²SCAN can make the volume of a compound of divalent Eu 5% too small.", "r²SCAN puts europium's filled 4f states too high, so the real gap may be much wider than r²SCAN's.", "The ground state's two gaps alone don't show whether spin–orbit coupling has inverted the bands.", "With spin–orbit coupling a gap in r²SCAN+rVV10 is usually too narrow, unless the bands are inverted, so it needn't be nearer the real one than the gap without.", "r²SCAN+rVV10 can choose the wrong magnetic order, or give one to a crystal that really has none."], "caution": "The crystal's structure or ground state is in some doubt; see the notes after the results.", "values": {"mean_charges_e": {"Tl": 0.63, "Eu": 1.47, "I": -0.7}, "mean_basin_volumes_Å3": {"Tl": 33.0, "Eu": 22.1, "I": 50.3}}, "structure": {"cell": {"a": 4.643, "b": 15.025, "c": 11.804}, "sites": [["Tl", "4c", 0, 0.2499, 0.25], ["Eu", "4a", 0, 0, 0], ["I", "4c", 0, 0.919, 0.25], ["I", "8f", 0, 0.3578, 0.5593]], "relaxed_in": "r²SCAN+rVV10", "starting_structure": "a calculated one, made by putting other elements into a structure from the Materials Project or the Crystallography Open Database and relaxing it with the learned potential PET-OMat"}, "ground_state": {"method": "r²SCAN+rVV10", "program": "our DFT code", "energy_above_hull_meV_per_atom": 0, "magnetic_order": "ferromagnetic", "kind_of_order_is_decided_in_this_method": false}, "notes_on_the_results": {"notes": ["The remaining notes are on the crystal's structure and ground state.", "The magnetic order is undecided, since the lowest states are too close to rank with confidence.", "The gap depends on the order: in r²SCAN+rVV10 and on the same k-points, another state, with opposed spins and no net moment, has a gap that is 0.10 eV wider."]}, "run_times": {"this_property": ["Our DFT code, r²SCAN+rVV10 single point with Bader charges (10 atoms, 96 k-points, spin-polarised): 53 s on 16 vCPUs (Intel Xeon)."]}}